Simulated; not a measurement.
{"formula": "AgAl3As2Se2", "space_group": "P-4m2", "property": "infrared spectrum", "method": {"name": "r²SCAN, from the harmonic vibrations at Γ and the Born charges", "program": "dft", "known_error": "In our tests of r²SCAN on 200 measured infrared and Raman lines of 41 crystals, half of the frequencies were within 1.6% and nine in ten within 7%, soft ones worst, but no intensity was compared with a measurement."}, "notes": ["By symmetry, the optical modes are 3A1, seen in Raman spectra alone; and 4B2 + 7E, seen in both Raman and infrared spectra.", "Only a few kinds of bond are examined in naming a mode's motion, so it may also stretch others.", "The lines are at their harmonic, transverse frequencies. Stability away from Γ wasn't calculated. Intensities are areas, averaged over directions and for a mole of the formula as it's written. A relative one has the largest as 100, and is null where symmetry forbids the line. Brackets give the direction of the field that is absorbed. Only the main shares of the kinetic energy are given.", "The remaining notes are on the crystal's structure and ground state.", "r²SCAN puts Cu's and Ag's filled d levels too high, so such a compound's gap is typically 0.6 to 1.1 eV too narrow, and can close."], "values": {"infrared_active_lines": 11, "strongest_line_cm-1": 351, "its_intensity_km_per_mol": 1098, "total_intensity_km_per_mol": 2305, "highest_polar_longitudinal_frequency_cm-1": 405, "lines": [{"frequency_cm-1": 38, "symmetry": "E (⊥ c)", "relative_intensity": 0, "raman_active": true, "kinetic_energy": "Ag 53%, Se 24%"}, {"frequency_cm-1": 77, "symmetry": "E (⊥ c)", "relative_intensity": 0, "raman_active": true, "kinetic_energy": "As 43%, Se 28%, Al 26%"}, {"frequency_cm-1": 102, "symmetry": "E (⊥ c)", "relative_intensity": 0, "raman_active": true, "kinetic_energy": "As 55%, Al 27%, Se 18%"}, {"frequency_cm-1": 109, "symmetry": "B2 (∥ c)", "relative_intensity": 1, "raman_active": true, "kinetic_energy": "Ag 64%, As 29%"}, {"frequency_cm-1": 125, "symmetry": "A1", "relative_intensity": null, "raman_active": true, "kinetic_energy": "Se 63%, As 22%"}, {"frequency_cm-1": 137, "symmetry": "E (⊥ c)", "relative_intensity": 5, "raman_active": true, "kinetic_energy": "Se 73%, Ag 22%"}, {"frequency_cm-1": 177, "symmetry": "B2 (∥ c)", "relative_intensity": 4, "raman_active": true, "kinetic_energy": "Se 62%, As 19%"}, {"frequency_cm-1": 210, "symmetry": "A1", "relative_intensity": null, "raman_active": true, "kinetic_energy": "As 70%, Se 29%"}, {"frequency_cm-1": 310, "symmetry": "E (⊥ c)", "relative_intensity": 45, "raman_active": true, "kinetic_energy": "Al 75%, Se 25%", "motion": "stretches Al–Se"}, {"frequency_cm-1": 335, "symmetry": "E (⊥ c)", "relative_intensity": 0, "raman_active": true, "kinetic_energy": "Al 72%, As 28%", "motion": "stretches Al–As"}, {"frequency_cm-1": 351, "symmetry": "E (⊥ c)", "relative_intensity": 100, "raman_active": true, "kinetic_energy": "Al 73%, As 27%", "motion": "stretches Al–As"}, {"frequency_cm-1": 376, "symmetry": "B2 (∥ c)", "relative_intensity": 53, "raman_active": true, "kinetic_energy": "Al 78%, As 19%", "motion": "stretches Al–As"}, {"frequency_cm-1": 400, "symmetry": "B2 (∥ c)", "relative_intensity": 0, "raman_active": true, "kinetic_energy": "Al 94%", "motion": "stretches Al–As"}, {"frequency_cm-1": 404, "symmetry": "A1", "relative_intensity": null, "raman_active": true, "kinetic_energy": "Al 84%", "motion": "stretches Al–As and Al–Se"}]}, "structure": {"cell": {"a": 3.989, "c": 11.963}, "sites": [["Ag", "1a", 0, 0, 0], ["Al", "1d", 0, 0, 0.5], ["Al", "2f", 0.5, 0.5, 0.2622], ["As", "2g", 0, 0.5, 0.3806], ["Se", "2g", 0, 0.5, 0.8536]], "relaxed_in": "r²SCAN", "starting_structure": "a calculated one, made by putting other elements into a structure from the Materials Project or the Crystallography Open Database and relaxing it with the learned potential PET-OMat"}, "ground_state": {"method": "r²SCAN", "program": "dft", "energy_above_hull_meV_per_atom": 18, "magnetic_order": "none"}, "notes_on_the_results": {"notes": ["The Born charges, as means over directions and each element's atoms, are 1.22 for Ag, 2.24 for Al, −2.02 for As and −1.95 for Se. A line's dipole needn't follow from the mean Born charges, since their principal values run from −2.52 to −1.40 for Se."]}, "run_times": {"this_property": ["r²SCAN DFPT Γ-point phonons, permittivity and Born charges with their ground state (8 atoms, 100 k-points, further k-points of its own for the field's response): 30 s on 16 vCPUs (AMD EPYC)."]}}